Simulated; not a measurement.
{"material": "amorphous SiO₂/largely crystalline HfO₂ with an oxide layer of 50% Pb and 50% Sr", "family": "dipole layers between amorphous silica and largely crystalline hafnia", "design": {"dopant": "Sr", "codopant": "Pb", "share": 50}, "added_cations_1e14_per_cm2": {"Pb": 3.63, "Sr": 3.63}, "method": "Learned potentials made this structure. NEP89 quenched the two films, and PET-MAD relaxed them, and then, with every mass set to 25 u, melted the middle of the stack at 5000 K, held it at 3200 K for 4.5 ps, cooled it to 1400 K in 9 ps and then to 100 K, and relaxed it. r²SCAN at 500 eV (PAW, Γ point, dipole correction) then relaxed it for up to 12 steps, towards 0.12 eV/Å. Atoms tagged 0 stayed where the potentials put them, and those tagged 2 moved as one body. The undoped stacks' and crystalline oxides' values were calculated beforehand in the DFT code, with the same PAW files. A threshold shift is the vacuum step of a blank, which is the same stack with a layer of HfO₂, less this stack's.", "check_against_measurements": "This method missed its check: for six elements, differences between mean shifts were 0.32 V off, where 0.25 was allowed and predicting no change gives 0.44. That supports a large change's direction, and not its size. The other quantities are unchecked. No measured shift was compared for Pb. Measured with Sr alone, in other stacks: the most negative of five caps of unknown dose (Kirsch et al., Applied Physics Letters, 2008), whose shifts were 0.25 to 0.6 V in size (Sivasubramani et al., VLSI Symposium 2007).", "limits": "There is no silicon channel, gate metal or fixed charge, and the layer was put at the interface by hand. The potentials have no explicit long-range electrostatics. PET-MAD's energies favour large dipoles more than r²SCAN's do, so it probably exaggerates differences between layers. The slab's free faces can set its gap. The melt's height is fixed by an assumed volume for each oxide, which the added thickness mostly repeats.", "note": "This is one small glass. Its step scatters from glass to glass by 0.6 to 1.2 V, depending on the layer, so only the mean of many is a prediction. A state's shares are as the DFT code divides it among the atoms, and another division would give other shares.", "zero_of_the_shifts": "The blank only adds HfO₂ to HfO₂, which should shift nothing, yet its vacuum step lies 0.26 ± 0.05 V from that of the stack with no layer, for an unknown cause. So the zero of these shifts is unsure by about that much, and those from the blank were mostly more negative than the measured ones.", "threshold_shift_of_all_cells_V": {"mean": -1.064, "standard_error": 0.081, "cells": 126, "mean_from_the_stack_with_no_layer": -0.791}, "r2SCAN": {"vacuum_step_hafnia_less_silica_eV": -0.791, "slab_gap_eV": 3.672, "highest_filled_state_shares": {"Si": 0.02, "O": 0.74, "Hf": 0.03, "Pb": 0.21, "Sr": 0.0}, "lowest_empty_state_shares": {"Si": 0.0, "O": 0.4, "Hf": 0.6, "Pb": 0.01, "Sr": 0.0}, "threshold_shift_V": -0.814, "largest_force_left_eV_per_angstrom": 0.114, "dopants": {"Pb": {"effective_coordination_number": 3.69, "oxygen_bond_angstrom": 2.377, "share_of_its_oxygens_on_Si": 0.54, "share_of_its_oxygens_on_Hf": 0.54}, "Sr": {"effective_coordination_number": 5.27, "oxygen_bond_angstrom": 2.521, "share_of_its_oxygens_on_Si": 0.61, "share_of_its_oxygens_on_Hf": 0.39}}, "Si_O_Si_bridges": 43, "oxygens_on_one_Si": 10, "O_O_bonds": 0}, "structure_from_the_learned_potentials": {"cell_angstrom": [10.5, 10.5, 30.0], "elements": "Si Si O O Si O O Si O Si Si Si O O O O Si Si O O O O Si O O O O O Si O Si O O O O O Si O Si O Si O O O O O O O O O Si O Si Si Si Si O Si O O O O O Si Si O O O O O O Si O Hf O Hf O O O O O O O O O Hf O Hf Hf O O O O O O Hf Hf O Hf Hf O O O O O O Hf Hf O Hf Hf Hf O O Hf O Hf O O Hf O Hf O O Hf Hf O Hf O O O O O O Hf O O O O Hf O Hf O O O O Pb O O Pb Sr Pb Sr Pb O Sr O O O Sr", "tags": "0110000100011010001011010101101001010110101110000001011100011110110101012221211111212112122112121111211222211121222122222222121122211122112211111111111111111111", "positions_angstrom": [[4.136, 7.156, 6.637], [0.476, 8.884, 14.027], [7.114, 2.598, 11.043], [8.192, 3.64, 8.955], [0.783, 10.255, 6.289], [3.46, 0.611, 9.321], [5.888, 6.121, 8.856], [4.227, 5.384, 12.758], [10.328, 5.417, 8.234], [1.398, 2.364, 6.782], [1.23, 7.497, 6.208], [8.267, 9.929, 13.212], [0.392, 8.318, 12.36], [1.045, 3.868, 6.358], [4.218, 2.436, 10.812], [9.166, 0.664, 9.154], [3.33, 0.616, 7.714], [4.938, 7.411, 9.252], [3.41, 0.006, 11.84], [4.761, 0.127, 7.174], [5.787, 0.393, 11.043], [8.778, 4.628, 14.022], [5.347, 4.935, 7.834], [4.01, 4.02, 13.634], [4.253, 4.158, 8.743], [1.494, 0.709, 17.038], [7.31, 9.97, 7.39], [1.36, 6.443, 10.174], [9.486, 7.964, 11.573], [4.71, 5.647, 6.518], [8.437, 3.346, 10.498], [0.608, 2.029, 8.164], [0.932, 1.259, 5.654], [0.957, 0.554, 10.531], [3.703, 7.352, 8.196], [2.314, 4.118, 10.627], [5.804, 9.42, 7.458], [4.765, 4.89, 11.28], [9.238, 5.22, 12.64], [8.168, 1.87, 7.008], [0.006, 1.458, 9.636], [9.794, 10.191, 6.885], [9.699, 10.0, 13.988], [7.826, 0.935, 12.837], [2.721, 5.996, 12.449], [0.265, 6.257, 5.765], [1.03, 7.616, 7.838], [5.348, 8.243, 6.39], [2.071, 10.156, 7.307], [5.714, 8.797, 8.962], [7.937, 3.423, 7.382], [9.892, 2.628, 10.602], [8.584, 0.428, 7.632], [4.225, 0.844, 10.743], [3.91, 3.926, 10.315], [1.643, 5.379, 11.414], [6.418, 3.913, 7.205], [10.377, 4.962, 6.672], [2.784, 7.264, 5.78], [4.311, 7.631, 10.691], [8.851, 6.806, 12.478], [8.474, 4.702, 11.309], [5.406, 1.82, 13.135], [0.256, 6.779, 9.002], [4.804, 2.782, 14.328], [8.463, 9.204, 11.738], [2.973, 2.084, 7.084], [9.734, 7.67, 9.94], [0.846, 8.879, 5.438], [0.33, 5.032, 12.252], [8.918, 4.305, 6.427], [6.549, 1.492, 12.037], [3.629, 0.324, 24.498], [10.249, 7.321, 23.035], [6.115, 2.072, 22.734], [8.958, 5.459, 20.397], [6.113, 5.571, 22.742], [4.762, 5.583, 18.773], [7.607, 3.812, 20.524], [6.991, 2.012, 18.848], [1.888, 3.616, 17.447], [0.164, 7.966, 15.287], [0.864, 9.07, 22.742], [4.405, 2.871, 18.659], [0.861, 5.572, 22.748], [0.612, 0.369, 18.761], [9.862, 2.123, 18.777], [2.336, 2.072, 24.126], [6.082, 0.13, 18.96], [8.878, 3.82, 24.503], [8.838, 2.077, 22.539], [4.432, 0.598, 17.689], [10.059, 0.335, 20.819], [3.591, 2.079, 22.542], [4.64, 8.847, 18.761], [10.249, 3.822, 23.032], [3.612, 2.302, 20.395], [6.877, 10.457, 17.063], [0.814, 3.638, 19.079], [8.564, 2.047, 20.391], [6.114, 9.071, 22.739], [9.696, 7.367, 20.829], [10.085, 3.717, 20.924], [3.59, 9.07, 22.546], [3.627, 3.821, 24.501], [8.836, 5.571, 22.546], [2.335, 5.57, 24.131], [3.462, 8.877, 20.37], [7.166, 8.798, 19.302], [8.81, 9.205, 20.38], [2.335, 9.07, 24.13], [3.04, 1.966, 17.132], [8.878, 0.324, 24.493], [8.876, 7.321, 24.505], [7.584, 9.07, 24.127], [4.861, 7.311, 20.924], [10.252, 0.322, 23.026], [6.436, 3.82, 24.552], [3.586, 5.571, 22.545], [7.586, 2.072, 24.123], [3.626, 7.321, 24.5], [5.002, 0.322, 23.028], [6.439, 0.323, 24.552], [1.186, 3.82, 24.558], [3.631, 5.613, 20.446], [7.584, 5.57, 24.13], [7.16, 4.256, 17.348], [6.196, 4.0, 19.028], [1.189, 0.322, 24.553], [1.186, 7.324, 24.562], [6.436, 7.322, 24.555], [1.856, 9.508, 19.464], [4.54, 0.378, 20.673], [1.956, 1.758, 19.47], [4.998, 3.821, 23.027], [8.838, 9.068, 22.544], [4.895, 3.87, 20.947], [2.422, 7.094, 20.021], [0.864, 2.073, 22.739], [4.999, 7.319, 23.029], [7.486, 0.333, 20.606], [5.954, 7.272, 18.686], [10.278, 5.366, 18.857], [2.329, 4.077, 20.376], [5.168, 6.417, 13.496], [6.326, 7.577, 16.808], [6.912, 5.451, 15.198], [7.319, 6.014, 19.439], [9.753, 9.324, 18.519], [1.718, 1.137, 12.921], [5.241, 8.633, 12.632], [5.036, 9.569, 16.12], [8.459, 8.764, 16.294], [7.806, 2.292, 16.528], [7.166, 9.201, 14.11], [0.892, 7.445, 18.229], [1.842, 9.712, 13.956], [6.064, 3.268, 15.192], [3.707, 1.97, 15.208], [2.131, 8.909, 10.457]]}, "structure_after_r2SCAN": {"cell_angstrom": [10.5, 10.5, 30.0], "elements": "Si Si O O Si O O Si O Si Si Si O O O O Si Si O O O O Si O O O O O Si O Si O O O O O Si O Si O Si O O O O O O O O O Si O Si Si Si Si O Si O O O O O Si Si O O O O O O Si O Hf O Hf O O O O O O O O O Hf O Hf Hf O O O O O O Hf Hf O Hf Hf O O O O O O Hf Hf O Hf Hf Hf O O Hf O Hf O O Hf O Hf O O Hf Hf O Hf O O O O O O Hf O O O O Hf O Hf O O O O Pb O O Pb Sr Pb Sr Pb O Sr O O O Sr", "tags": "0110000100011010001011010101101001010110101110000001011100011110110101012221211111212112122112121111211222211121222122222222121122211122112211111111111111111111", "positions_angstrom": [[4.136, 7.156, 6.637], [0.568, 8.931, 13.89], [7.16, 2.844, 11.076], [8.192, 3.64, 8.955], [0.783, 10.255, 6.289], [3.46, 0.611, 9.321], [5.888, 6.121, 8.856], [4.277, 5.545, 12.646], [10.328, 5.417, 8.234], [1.398, 2.364, 6.782], [1.23, 7.497, 6.208], [8.369, 10.026, 13.051], [0.421, 8.291, 12.287], [1.045, 3.868, 6.358], [4.233, 2.504, 10.804], [9.166, 0.664, 9.154], [3.33, 0.616, 7.714], [4.938, 7.411, 9.252], [3.546, 0.09, 11.836], [4.761, 0.127, 7.174], [5.89, 0.544, 10.916], [8.759, 4.533, 13.902], [5.347, 4.935, 7.834], [4.088, 4.144, 13.456], [4.253, 4.158, 8.743], [1.695, 1.07, 16.627], [7.31, 9.97, 7.39], [1.366, 6.478, 10.167], [9.493, 7.944, 11.54], [4.71, 5.647, 6.518], [8.531, 3.447, 10.478], [0.608, 2.029, 8.164], [0.932, 1.259, 5.654], [0.983, 0.563, 10.519], [3.703, 7.352, 8.196], [2.333, 4.179, 10.663], [5.804, 9.42, 7.458], [4.794, 5.016, 11.178], [9.306, 5.252, 12.616], [8.168, 1.87, 7.008], [0.018, 1.45, 9.635], [9.794, 10.191, 6.885], [9.805, 10.057, 13.833], [8.014, 1.033, 12.611], [2.763, 6.144, 12.401], [0.265, 6.257, 5.765], [1.03, 7.616, 7.838], [5.348, 8.243, 6.39], [2.071, 10.156, 7.307], [5.714, 8.797, 8.962], [7.937, 3.423, 7.382], [9.933, 2.649, 10.586], [8.584, 0.428, 7.632], [4.292, 0.92, 10.694], [3.915, 3.989, 10.312], [1.676, 5.456, 11.428], [6.418, 3.913, 7.205], [10.377, 4.962, 6.672], [2.784, 7.264, 5.78], [4.328, 7.678, 10.69], [8.879, 6.842, 12.541], [8.688, 4.866, 11.162], [5.606, 1.926, 13.08], [0.256, 6.779, 9.002], [4.911, 2.942, 14.157], [8.514, 9.215, 11.628], [2.973, 2.084, 7.084], [9.694, 7.616, 9.923], [0.846, 8.879, 5.438], [0.418, 5.104, 12.341], [8.918, 4.305, 6.427], [6.675, 1.603, 11.93], [3.983, 0.742, 24.087], [10.603, 7.74, 22.624], [6.469, 2.49, 22.324], [9.296, 5.871, 19.996], [6.466, 5.989, 22.331], [5.067, 5.95, 18.395], [7.938, 4.221, 20.134], [7.287, 2.404, 18.482], [2.183, 4.032, 17.033], [0.303, 8.082, 15.206], [1.217, 9.488, 22.331], [4.717, 3.281, 18.275], [1.215, 5.991, 22.337], [0.879, 0.758, 18.38], [10.168, 2.534, 18.378], [2.69, 2.491, 23.716], [6.378, 0.544, 18.614], [9.231, 4.239, 24.092], [9.192, 2.495, 22.128], [4.65, 0.991, 17.412], [10.386, 0.745, 20.413], [3.945, 2.497, 22.132], [4.921, 9.236, 18.363], [10.602, 4.24, 22.62], [3.927, 2.713, 19.988], [7.041, 10.816, 16.701], [1.113, 4.044, 18.664], [8.88, 2.456, 19.996], [6.467, 9.489, 22.328], [10.019, 7.775, 20.43], [10.418, 4.132, 20.514], [3.943, 9.488, 22.135], [3.981, 4.24, 24.09], [9.189, 5.989, 22.135], [2.689, 5.989, 23.72], [3.747, 9.281, 19.966], [7.474, 9.198, 18.917], [9.122, 9.605, 19.996], [2.688, 9.488, 23.719], [3.245, 2.313, 16.845], [9.231, 0.742, 24.082], [9.23, 7.74, 24.094], [7.938, 9.488, 23.716], [5.183, 7.709, 20.506], [10.606, 0.74, 22.615], [6.79, 4.239, 24.141], [3.94, 5.989, 22.134], [7.94, 2.491, 23.712], [3.98, 7.739, 24.088], [5.355, 0.74, 22.617], [6.792, 0.742, 24.141], [1.54, 4.238, 24.147], [3.917, 6.003, 20.048], [7.938, 5.988, 23.718], [7.525, 4.635, 16.981], [6.515, 4.384, 18.651], [1.542, 0.741, 24.142], [1.54, 7.742, 24.151], [6.79, 7.74, 24.144], [2.167, 9.926, 19.055], [4.864, 0.779, 20.285], [2.291, 2.157, 18.993], [5.352, 4.24, 22.616], [9.192, 9.486, 22.133], [5.221, 4.277, 20.543], [2.745, 7.496, 19.582], [1.218, 2.492, 22.328], [5.352, 7.738, 22.618], [7.814, 0.733, 20.234], [6.235, 7.644, 18.406], [10.603, 5.777, 18.453], [2.639, 4.459, 19.972], [5.204, 6.578, 13.387], [6.536, 7.855, 16.507], [6.99, 5.787, 15.011], [7.654, 6.404, 19.04], [10.044, 9.714, 18.141], [1.904, 1.252, 13.023], [5.276, 8.791, 12.595], [5.151, 9.894, 15.913], [8.606, 9.082, 16.135], [8.044, 2.679, 16.049], [7.235, 9.388, 13.957], [1.197, 7.826, 17.72], [1.963, 9.702, 13.775], [6.043, 3.507, 15.132], [3.76, 2.057, 14.879], [2.173, 8.96, 10.536]]}, "run_times": ["melt and quench of 2 cells with the learned potential PET-MAD, 64 runs (160 atoms): 3,573 to 6,079 s each on 4 vCPUs (AMD EPYC, Intel Xeon).", "r²SCAN relaxation, 128 runs (160 atoms): 104 to 586 s each on 16 vCPUs (AMD EPYC, Intel Xeon).", "HSE06 single point, 4 runs (160 atoms): 405 to 635 s each on 16 vCPUs (AMD EPYC)."]}